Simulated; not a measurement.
{"formula": "AgSnGeTe3", "space_group": "P2_1/m", "property": "orbital make-up of the electronic states", "method": {"name": "r²SCAN+rVV10, with Löwdin's projections of the states", "program": "our DFT code", "known_error": "In our tests on 61 crystals, our DFT code and VASP agreed within 0.05 eV on a centre and 1 point on a share nine times in ten, but another choice of orbitals often changes a share by 10 to 60% of itself, and typically moves a centre by 0.1 eV, or by 0.3 for an early metal's d and 0.7 for a metal's p."}, "notes": ["Our DFT code projects the states on free atoms' orbitals, made orthogonal by Löwdin's method, and our own script averages over energy, so counts and shares are approximate.", "A shell's centre is the mean energy of the middle 80% of its filled states, over all its element's atoms, and its marks are the means around their 10% and 90% points. Its count includes its share of the bonds, so a formally empty shell has one too.", "Energies are from the Fermi level, and states are counted down to −12 eV, or −17 for Sn 5s, Sn 5p, Ge 4s, Ge 4p, Te 5s and Te 5p. A shell may have gaps between its marks, so its centre is a mean and needn't be a level. Weight in a distant band can pull a mark far out, and the centre too.", "Densities of states are of both spins, and are converged to about 5%, except beside narrow peaks and in dips. Those at the Fermi level are averaged over about 0.1 eV, so beside a steep edge they take in its tail.", "The rest of the states lies in shells that aren't named, such as most elements' outer s, or in no orbital, as between the atoms. Most metals' empty p shells aren't projected on, so their neighbours' counts and shares take in part of that weight.", "These states are calculated without spin–orbit coupling, which would split Sn 5p and Te 5p."], "values": {"filled_shells": {"Ag 4d": {"electrons_per_atom": 9.9, "centre_eV": -4.35, "lower_mark_eV": -5.1, "upper_mark_eV": -2.8}, "Sn 5s": {"electrons_per_atom": 1.8, "centre_eV": -6.26, "lower_mark_eV": -9.5, "upper_mark_eV": -1.4}, "Sn 5p": {"electrons_per_atom": 2.0, "centre_eV": null, "lower_mark_eV": null, "upper_mark_eV": -0.9}, "Ge 4s": {"electrons_per_atom": 1.7, "centre_eV": -7.79, "lower_mark_eV": -12.3, "upper_mark_eV": -1.6}, "Ge 4p": {"electrons_per_atom": 2.3, "centre_eV": null, "lower_mark_eV": null, "upper_mark_eV": -1.2}, "Te 5s": {"electrons_per_atom": 1.8, "centre_eV": -11.13, "lower_mark_eV": -12.4, "upper_mark_eV": -6.0}, "Te 5p": {"electrons_per_atom": 4.3, "centre_eV": -2.67, "lower_mark_eV": -6.1, "upper_mark_eV": -0.7}}, "states_at_the_fermi_level_per_eV_per_atom": 0.3, "mean_states_per_eV_per_atom_in_ranges_from_the_fermi_level": {"−1.5 to 0 eV": 0.62, "−0.3 to 0 eV": 0.38, "0 to 0.3 eV": 0.34, "0 to 1.5 eV": 0.19}, "shares_at_the_fermi_level_percent": {"Te 5p": 66, "Ge 4s": 9, "Sn 5s": 8, "Sn 5p": 6, "Ge 4p": 5, "Ag 4d": 2, "Te 5s": 1, "the rest": 3}, "states_at_the_fermi_level_per_eV_per_atom_of_its_element": {"Ag 4d": 0.043, "Sn 5s": 0.14, "Sn 5p": 0.1, "Ge 4s": 0.17, "Ge 4p": 0.093, "Te 5s": 0.008, "Te 5p": 0.39}}, "structure": {"cell": {"a": 8.572, "b": 4.016, "c": 10.03, "beta": 103.44}, "sites": [["Ag", "2e", 0.0765, 0.25, 0.0915], ["Sn", "2e", 0.209, 0.25, 0.772], ["Ge", "2e", 0.6731, 0.25, 0.6027], ["Te", "2e", 0.0972, 0.25, 0.3718], ["Te", "2e", 0.5562, 0.25, 0.327], ["Te", "2e", 0.7245, 0.25, -0.0049]], "relaxed_in": "r²SCAN+rVV10", "starting_structure": "a calculated one from the Alexandria database"}, "ground_state": {"method": "r²SCAN+rVV10", "program": "our DFT code", "energy_above_hull_meV_per_atom": 93, "magnetic_order": "none"}, "notes_on_the_results": {"notes": ["Part of Sn 5p lies far down, among the s bands, which pull its lower mark down to −10.6 eV, and can pull its centre too, which comes out at −3.67 eV, so neither is given as a value.", "Part of Ge 4p lies far down, among the s bands, which pull its lower mark down to −11.2 eV, and can pull its centre too, which comes out at −4.01 eV, so neither is given as a value.", "Within 1.5 eV of the Fermi level the density of states, per eV and atom and averaged over about 0.1 eV, is highest (0.86) at −0.95 eV. Within 1.5 eV of the Fermi level it is lowest (0.059) at +0.70 eV."]}, "run_times": {"this_property": ["Our DFT code, r²SCAN+rVV10 single point with density of states (12 atoms, 180 k-points, 896-point k-mesh for the density of states): 2.1 min on 16 vCPUs (Intel Xeon)."]}}